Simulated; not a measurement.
{"material": "amorphous C₇₂Si₂₀H₈ at 2.715 g/cm³", "nominal_atomic_percent": {"C": 72.0, "H": 8.0, "Si": 20.0}, "how_its_cells_were_made": "Learned potentials (NEPs) cooled 6 melts of about 106 atoms (starting temperature 4000 K) at 8.8 to 140 K/ps, at the stated density. Of several coolings of each, the amorphous one of lowest energy was annealed by the learned potential PET-MAD. The amorphous ones were 3 from NEP89. VASP, in r²SCAN+rVV10 without spin, then relaxed each glass's atoms at 0 K. Springs hindered gas molecules from forming while it was hot. The density is an input. So fast a quench leaves far more dangling bonds than a real film has, and the composition may really crystallise or unmix.", "cell": "Number 3 of 3. One cell's values scatter about the glass's.", "atoms_in_the_cell": {"C": 75, "H": 8, "Si": 21}, "structure": {"method": "A learned potential's quench, last relaxed in r²SCAN+rVV10 by our DFT code.", "cubic_cell_side_angstrom": 9.714, "positions_angstrom": {"C": [[9.7, 3.93, 4.84], [7.75, 2.4, 1.34], [2.01, 1.67, 2.42], [3.95, 1.63, 3.95], [0.82, 0.01, 0.63], [2.79, 1.01, 1.5], [0.12, 1.09, 1.1], [4.72, 0.8, 0.31], [7.42, 7.92, 2.81], [6.52, 2.44, 0.55], [4.22, 1.28, 1.63], [2.41, 4.92, 0.78], [4.16, 2.09, 5.26], [1.07, 6.79, 1.76], [2.05, 5.76, 2.08], [4.4, 9.08, 0.06], [7.53, 3.22, 5.82], [1.16, 4.88, 9.66], [8.52, 7.68, 1.99], [5.82, 0.1, 3.29], [0.65, 1.81, 2.16], [2.99, 2.68, 7.33], [7.74, 4.89, 8.94], [0.39, 6.11, 9.49], [2.94, 8.88, 9.51], [7.06, 6.75, 7.41], [9.5, 2.44, 3.03], [1.79, 2.06, 4.82], [7.42, 7.54, 4.21], [3.79, 8.46, 6.96], [2.62, 1.95, 3.62], [1.12, 7.27, 0.34], [2.54, 7.41, 9.4], [0.5, 4.96, 3.87], [3.84, 3.68, 7.95], [7.53, 8.87, 5.05], [5.79, 3.48, 9.65], [5.45, 5.85, 9.06], [4.56, 3.09, 8.98], [0.41, 3.79, 9.22], [6.15, 1.03, 0.1], [8.11, 6.06, 8.19], [8.41, 4.22, 5.44], [8.34, 6.4, 4.46], [7.91, 5.51, 5.43], [4.09, 1.74, 9.05], [0.95, 9.44, 7.08], [5.46, 2.24, 5.78], [4.8, 0.96, 2.98], [0.18, 8.51, 0.14], [6.46, 1.31, 5.32], [0.26, 2.47, 4.48], [6.43, 8.86, 2.32], [3.23, 1.47, 8.04], [6.15, 3.47, 6.12], [8.52, 1.36, 0.68], [2.86, 4.26, 5.49], [2.97, 4.62, 4.07], [5.88, 6.91, 8.3], [6.35, 4.73, 9.27], [9.39, 6.07, 3.6], [9.03, 1.37, 5.23], [9.46, 6.5, 8.16], [2.2, 0.05, 0.7], [8.91, 9.61, 4.67], [6.21, 9.69, 4.75], [6.69, 5.85, 6.17], [8.22, 2.88, 2.57], [1.84, 4.99, 3.35], [8.54, 8.3, 0.73], [9.65, 6.93, 2.48], [8.71, 3.8, 8.94], [5.76, 4.75, 6.41], [7.7, 1.91, 5.38], [2.92, 2.75, 5.78]], "H": [[1.73, 1.03, 5.19], [9.0, 9.63, 3.57], [2.73, 3.92, 1.08], [9.21, 5.95, 0.39], [4.31, 2.38, 1.61], [2.16, 9.37, 3.05], [5.35, 4.4, 2.38], [7.59, 3.51, 3.18]], "Si": [[3.99, 5.07, 6.81], [0.01, 1.29, 7.02], [0.73, 6.61, 6.56], [2.54, 8.47, 4.14], [6.32, 0.89, 7.81], [8.21, 2.0, 8.56], [7.34, 9.61, 0.84], [0.65, 8.59, 5.43], [2.61, 9.56, 7.76], [1.19, 3.01, 7.8], [3.44, 6.93, 2.79], [1.16, 4.53, 6.16], [4.67, 5.17, 3.47], [9.48, 8.45, 8.06], [5.17, 8.57, 8.14], [5.75, 6.72, 4.79], [3.85, 6.12, 0.31], [7.53, 8.57, 6.95], [4.53, 8.64, 5.29], [2.83, 6.95, 7.48], [4.89, 7.98, 1.47]]}}, "density": {"method": "It's an input.", "g_per_cm3": 2.72}, "pressure": {"method": "The static pressure at that density, in r²SCAN+rVV10 by our DFT code.", "known_error": "It was within 1.5 GPa of VASP's in 19 films. It depends on the quench, and isn't a prediction of a deposited film's stress.", "caution": "Some of these results are doubtful; see the notes after them.", "gpa": 13.0, "notes_on_the_results": {"caution": ["At this density the quenched network is strongly compressed, so the values below aren't those of a film that is free of stress."]}}, "thermal_conductivity": {"method": "Calculated by the harmonic theory of Allen and Feldman, in r²SCAN+rVV10 without spin, by our plane-wave PAW DFT code. That relaxed the cell's atoms again at its volume, to 0.003 eV/Å, and found its force constants by perturbation theory, at 500 eV and the k-point (¼, ¼, ¼). They were interpolated to 4×4×4 wavevectors. The long-ranged forces of the Born charges are left out in this cell, where the filled and empty levels at that k-point, which may be a defect's, lie within 0.5 eV, and the levels there are smeared by 0.05 eV. A mode's diffusivity sums its couplings to the others by the heat flux, and we gave that sum's delta function a Gaussian's standard deviation of 2.3 meV, which is four spacings of the lower half of the modes. The modes have Bose–Einstein statistics, and the structure is frozen at every temperature. Anharmonicity, the long free paths of sound waves, any electrons' heat and a film's interfaces are left out.", "known_error": "It failed its check, and can read far too low. For 17 films of silicon nitride, silicon and carbon at room temperature, it gave a median 0.7 of the measured value, and 0.4 to 1.0 for eight in ten. It told them apart no better than one constant does. Hydrogenated silicon came out at a third of the measured value, and a bulk diamond-like carbon at under a tenth. Three carbon films read 0.8 to 1.5 at room temperature, and 0.4 to 0.9 at 100 K.", "cautions": ["Some of these results are doubtful; see the notes after them."], "at_300_k_w_per_m_k": 1.23, "along_x_y_and_z_at_300_k_w_per_m_k": [1.52, 1.22, 0.958], "by_temperature_w_per_m_k": {"100 K": 0.392, "150 K": 0.657, "200 K": 0.888, "250 K": 1.08, "300 K": 1.23, "400 K": 1.46, "500 K": 1.6, "600 K": 1.7}, "notes_on_the_results": {"cautions": ["In this cell, halving or doubling the Gaussian changes the value at 100 K by 16%."]}}, "notes_on_the_results": {"remarks": ["3 of the 6 melts ended with crystallites or stacked layers, and are left out."]}, "run_times": ["r²SCAN+rVV10 relaxation, perturbation theory and Allen–Feldman sums in our DFT code (104 atoms): 374 s on 16 vCPUs (AMD EPYC)."]}